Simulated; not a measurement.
{"fragment": "Co(tmeda)Cl", "formula": "CoC6H16N2Cl", "abbreviations": {"tmeda": "tetramethylethylenediamine, C6H16N2"}, "face": "CoSi₂(111)", "about": "Part of a network of reactions for the thermal atomic layer deposition of CoSi2 on itself. The slab was cut from the crystal at rev-vdW-DF2's lattice (a = 5.349 Å), and is 10.7 Å thick, with its lowest 50% of atoms held and Si outermost. In rev-vdW-DF2 it had the lowest surface energy of 18 endings of 9 low-index faces that aren't polar, each in its smallest cell, at chemical potentials midway between those of the film's equilibria with its two neighbouring solids. In rev-vdW-DF2's tests of this slab with Cl, CO and an adatom, a finer k-mesh than the energies' moved an energy of adsorption by up to 0.02 eV (1.6%), a wider cell (where the site was the same) by 0.01 eV (1.2%), and more held layers by 0.09 eV (7.5%), where the percentages are of those energies' mean size.", "method": "Plane-wave PAW DFT. rev-vdW-DF2 made the structures and vibrations, from starts that learned potentials proposed, and r²SCAN+rVV10, optB88-vdW and RPBE are single points on those structures. optB88-vdW is close kin to rev-vdW-DF2, so their agreement shows little, and RPBE has no dispersion, so it binds large fragments too weakly. A star marks what is adsorbed. Each fragment is alone in its cell on a clean face, where a film that grows is crowded and rough. Energies are electronic, with no zero-point energy unless they say so. The slab is Co48Si96, with its lowest 72 atoms held, in a cell of 1.49 nm² by 30 Å, with a dipole correction. Its k-mesh is 2×2 shifted for structures and 3×3 shifted for energies, which are extrapolated from a Gaussian smearing of 0.2 eV. Each energy had a search for lower electronic states. rev-vdW-DF2's also tested for a magnet, and the other methods have spin only where it found one. Free molecules and solids were relaxed in rev-vdW-DF2 too, in cells and meshes of their own, and each method has one cutoff for them and the slab. Atoms count as bonded within 1.22 times the sum of their covalent radii plus 0.1 Å, and hollows of different stacking aren't told apart. Wavenumbers are with the slab held still, so by the reduced mass the stretch of a bond to one of its atoms is too low, by up to about half where that atom is much the lighter.", "search": "The learned potential PET-MAD relaxed 112 starts, which were made by docking it at random sites. It then tried 96 changes to the lowest. Another learned potential relaxed 144 more starts. DFT relaxed 6 of the proposed structures. Its state came from none of those searches' starts, but from a second search or a saddle's descent.", "known_errors": ["Against 9 binding energies of H, O and small molecules on Ru, Rh and Ir, derived from measurements, the mean absolute error was 0.33 eV (29% of the mean size) in rev-vdW-DF2, 0.49 (43%) in r²SCAN+rVV10, 0.33 (29%) in optB88-vdW and 0.29 (25%) in RPBE. In rev-vdW-DF2, all of them were too strong. RPBE's error is mostly that of NH₃ and two alkanes, which it binds too weakly or not at all. In rev-vdW-DF2, 7 differences between them of over 0.2 eV (0.61 on average) were 25% off, and 100% had the right sign. So rev-vdW-DF2 missed our pass mark (0.2 eV and 25%, with differences under 50% off and 85% right in sign). Trends between faces are barely tested. No measured case had a halogen, a precursor or a large ligand, or was on Mo or a compound.", "In all 26 whole reactions that were checked against tabulated enthalpies (of metal halides, carbonyls and RuO₄), all four methods put the way from the gaseous precursor to the film too far uphill, by a mean 1.6 to 1.9 eV a molecule (47% to 57% of the mean size). Their spread doesn't show this error, and how it's shared among the steps is unknown.", "A random 75 early fragments were searched again, about three times as hard and from another seed. In rev-vdW-DF2 that found a state over 0.1 eV lower (3% of a mean formation energy) in 6 of them, by at most 0.8 eV. The larger ones among them had had about 50 to 65 starts on PET-MAD, where later ones have 112."], "first_starts_that_became_something_else_on_PET-MAD": {"Co(tmeda)* + Cl*": 21}, "formation_energy_eV": {"reaction": "Co(solid) + 6 CH4(g) + 2 NH3(g) + HCl(g) → Co(tmeda)Cl* + 7.5 H2(g)", "rev-vdW-DF2": 3.16, "r²SCAN+rVV10": 3.7, "optB88-vdW": 3.04, "RPBE": 6.49, "range": "3.45 eV, 84% of their mean size (0.66 eV without RPBE)", "signs": "agree"}, "in_rev-vdW-DF2": {"bonded": "Co to 3 Co and 4 Si; N to 1 Si; Cl to 1 Si", "bonds_to_the_slab_Å": {"Co1–Si(s)": [2.33, 2.38, 2.46, 2.46], "Co1–Co(s)": [2.68, 2.68, 2.74], "N6–Si(s)": [2.27], "Cl26–Si(s)": [2.23]}, "own_bonds_Å": {"C2–N6": 1.48, "N6–C7": 1.48, "N6–C11": 1.49, "C11–C14": 1.52, "Co1–N17": 2.19, "C14–N17": 1.49, "N17–C18": 1.49, "N17–C22": 1.49, "Co1–Cl26": 2.46}, "bader_charge_e": -0.36, "bader_charges_e": {"Co1": 0.17, "C2": 0.29, "N6": -1.02, "C7": 0.29, "C11": 0.29, "C14": 0.29, "N17": -0.91, "C18": 0.28, "C22": 0.29, "Cl26": -0.67}, "work_function_eV": {"clean": 5.15, "with_it": 3.7}, "d_band_centre_of_the_bonded_atoms_when_clean_eV": -1.25, "largest_move_of_a_slab_atom_Å": 0.14, "poses_and_their_eV_above_it_on_the_structures_mesh": [["Co to 3 Co and 4 Si; N to 1 Si; Cl to 1 Si", 0.0], ["Co to 3 Co and 4 Si; N to 1 Si; Cl to 1 Co", 0.13], ["Co to 3 Co and 4 Si; N to 1 Si; Cl to 1 Si", 0.21], ["Co to 3 Co and 4 Si; Cl to 1 Si", 0.23]], "structure_Å": "Co1 0.00 0.00 0.94; C2 1.66 5.29 2.73; H3 1.65 5.36 3.84; H4 2.29 6.09 2.32; H5 0.65 5.40 2.34; N6 2.22 3.98 2.34; C7 3.59 3.87 2.89; H8 4.17 4.72 2.54; H9 4.08 2.96 2.52; H10 3.55 3.86 3.99; C11 1.31 2.92 2.84; H12 0.42 2.92 2.19; H13 0.98 3.20 3.86; C14 1.96 1.55 2.86; H15 2.59 1.45 3.76; H16 2.62 1.42 1.98; N17 0.98 0.42 2.86; C18 1.74 -0.80 3.24; H19 2.60 -0.92 2.56; H20 1.10 -1.68 3.16; H21 2.12 -0.70 4.27; C22 -0.03 0.68 3.91; H23 0.47 0.97 4.86; H24 -0.72 1.48 3.60; H25 -0.62 -0.23 4.09; Cl26 -1.35 -1.63 2.19; Si(s) 0.02 -0.01 -1.52; Co(s) 1.05 -1.92 -0.70; Co(s) -2.12 -0.03 -0.69; Co(s) 1.08 1.85 -0.67; Si(s) 2.17 -0.07 -0.04; Si(s) -1.11 -1.99 0.00; Si(s) -1.12 1.88 0.13; Si(s) 2.19 3.77 0.08"}, "doubts": ["Some of these results are doubtful; see the notes after them."], "notes_on_the_results": {"doubts": ["In DFT 2 of its 6 starts didn't stay whole, and the lowest of those became Co(tmeda)* + Cl*, so this minimum may be a high and short-lived one, whose energy is no guide to how strongly the face binds it."]}, "run_times": ["a search for a fragment's poses with the learned potential PET-MAD (170 atoms): 3,366 s on 16 vCPUs (Intel Xeon).", "relaxations with a learned potential, and not DFT (170 atoms): 36 s on one shared H100.", "rev-vdW-DF2 relaxation of a slab, 7 runs (144 to 170 atoms): 66 to 1,464 s each on 16 vCPUs (AMD EPYC, Intel Xeon).", "rev-vdW-DF2 single point on a slab, with a search for lower electronic states, 2 runs (144 atoms): 41 to 635 s each on 16 vCPUs (AMD EPYC).", "r²SCAN+rVV10 single point on a slab, with a search for lower electronic states, 2 runs (144 to 170 atoms): 256 to 329 s each on 16 vCPUs (AMD EPYC).", "optB88-vdW single point on a slab, with a search for lower electronic states, 2 runs (144 to 170 atoms): 76 to 106 s each on 16 vCPUs (AMD EPYC).", "RPBE single point on a slab, with a search for lower electronic states, 2 runs (144 to 170 atoms): 65 to 73 s each on 16 vCPUs (AMD EPYC).", "a run of the DFT code that needed more memory (170 atoms): 499 s on 16 vCPUs (AMD EPYC).", "rev-vdW-DF2 single point on a slab, with a search for lower electronic states (170 atoms): 405 s on 32 vCPUs (AMD EPYC).", "rev-vdW-DF2 force constants of an adsorbate by finite differences in the DFT code, 5 runs (170 atoms): 891 to 2,269 s each on 16 vCPUs (AMD EPYC, Intel Xeon)."]}